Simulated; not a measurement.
{"formula": "GdSiO3(OH)", "space_group": "P2_1/c", "property": "Mössbauer parameters", "of": {"nucleus": "155Gd"}, "method": {"name": "r²SCAN", "program": "dft", "known_error": "In our tests its isomer shifts missed 17 measured ones by 0.02 mm/s on average, of a range of 0.7."}, "notes": ["The parameters are for atoms at rest. Velocities are for the γ ray of 86.5 keV. The coupling is eQVzz, for the ground level's tabulated quadrupole moment Q of +1270 mb (Stone, IAEA, INDC(NDS)-0833, 2021).", "The isomer shift is against a source in SmPd₃, from the density at the nucleus by a straight line that is fitted to the measured shifts of 17 sites. Thirteen of those sites are in closely related silicides, and none is in an oxide. In our tests on three metals, Vzz was 0.4 to 1.6 times the measured one.", "Spin–orbit coupling is left out, which can move the gradients at and beside Gd. In our tests it moved some heavy elements' by next to nothing, and Bi's in Bi₂Se₃ by over half.", "The gradients are those of the magnetic state, whose order, uneven filling of the orbitals or slight distortion can give a site a gradient or an asymmetry that the structure's symmetry forbids.", "Where the asymmetry is near 1, the signs and Vzz's axis say little.", "The remaining notes are on the crystal's structure and ground state.", "The gap in r²SCAN is typically 20 to 30% too narrow, by our tests.", "r²SCAN can choose the wrong magnetic order, or give one to a crystal that really has none."], "values": {"sites": {"Gd": {"isomer_shift_mm_per_s": 0.55, "quadrupole_coupling_mm_per_s": -8.11, "Vzz_1e21_V_per_m2": -18.4, "asymmetry": 0.9, "Vzz_axis": "at 76° to its shortest bond (to O)"}}}, "structure": {"cell": {"a": 7.911, "b": 6.396, "c": 6.938, "beta": 113.55}, "sites": [["Gd", "4e", 0.2175, 0.1345, 0.1126], ["H", "4e", 0.452, 0.6801, 0.8735], ["Si", "4e", 0.2414, 0.6116, 0.1297], ["O", "4e", 0.0872, 0.7072, 0.5508], ["O", "4e", 0.2221, 0.0546, 0.7945], ["O", "4e", 0.2711, 0.0296, 0.4519], ["O", "4e", 0.4436, 0.7425, 0.2492]], "relaxed_in": "r²SCAN", "starting_structure": "a calculated one from the Open Quantum Materials Database"}, "ground_state": {"method": "r²SCAN", "program": "dft", "energy_above_hull_meV_per_atom": 22, "magnetic_order": "antiferromagnetic"}, "notes_on_the_results": {"notes": ["No hyperfine field is given, since in our tests at Eu and Gd its contact part was 3 to 8 times the whole measured field."]}, "run_times": {"this_property": ["r²SCAN single point with electric field gradients (28 atoms, 120 k-points, spin-polarised): 86 s on 16 vCPUs (Intel Xeon)."]}}